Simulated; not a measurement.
{"what": "The least recoil energy that knocks Br off a surface, as in sputtering and in the ion step of plasma atomic layer etching", "surface": "bare Si(100), with buckled dimers (p(2×2)), then modified (added Br: 2 in the cell, or 1.7 per nm²)", "kick": "It's given to the Br atom, along the outward normal.", "series": "Other records change the material, its ending, the modifier, its coverage, the kicked atoms or the angle.", "method": "Born–Oppenheimer molecular dynamics in plane-wave PAW DFT, with r²SCAN in VASP, a cutoff of 400 eV and no dipole correction. It has a shifted 2×2 mesh, Gaussian smearing of 0.08 eV, whose free energy it follows, and the PAW files Br, H and Si.", "search": "The kicked atoms are given one common velocity, and the rest start still, at 0 K. Velocity Verlet moves them on VASP's forces, with no thermostat and a time step that keeps each move under about 0.1 Å. As bonds stretch, the electrons are solved again from spin-polarised starts, and a lower state is taken. A trial near the threshold then goes back to about where that state became the lower. The energy that it still gains is added to the outward motion of the kicked atoms and their ligands. A trial ends once the leading atom has turned back, or has come clear, with whatever it carries, by 2.5 Å more than the covalent radii's sum and at least 4 Å, or by 0.8 Å less once it's over the whole slab and pulled by under 0.2 eV/Å. One that does neither in 1.6 ps or 700 steps, or that nears the slab's next image, counts as not leaving. One that is clear counts as leaving if it has energy to spare. That is its kinetic energy along the normal, less the binding that remains and the numerical drift of the total energy, of which a hot molecule, or one with atoms that weren't kicked, is charged only its rise's share. The binding comes from the slab and the fragment calculated apart, each neutral and as it stands. Kicks are tried until one that takes it off and one that doesn't lie within 6%. That assumes that a stronger kick never does less, which can fail where the atom runs into others or can take them with it. Where that seemed likely, a weaker kick was tried too.", "limits": "This is one site and one direction, and counts only the first flight. What leaves is taken to be neutral, and the electrons stay in their lowest state that was found. Their total spin is free to change, which a real flight may be too quick for, and would then cost more. There are no vibrations, which would spread the threshold, and no spin–orbit coupling, which would lower it for a heavy open-shell atom. It isn't the ion energy at which sputtering begins, since an ion passes on only part of its energy, and that has to be turned outwards.", "check_against_measurements": "Three thresholds in r²SCAN were checked against electron-beam damage. A threshold's largest part is the energy to free an atom, which was checked by 24 elements' cohesive energies, without zero-point or spin–orbit terms. In r²SCAN those are a mean of 0.36 eV (6%) off, and the differences between elements 0.51 eV (25%), of which 94% have the right sign. The three thresholds meet the marks that were set beforehand, but those differences miss theirs, of 20%, so a comparison between elemental solids is rough. Its bonds to other elements weren't checked.", "slab": "Br₂H₁₆Si₅₆, over 118 Å². The slab was cut from the bulk crystal, with 7 atomic layers and an H-capped back. The lowest 2 layers and their H are held. Of the surface before its modification: The p(2×2) buckling stands in for the real face's closely related c(4×2). The modified layer is the lowest, in r²SCAN+rVV10 in our DFT code, of those that learned potentials proposed after 4,252 trial structures. A plasma leaves a layer that is less ordered, and often thicker. Its lattice is r²SCAN+rVV10's, from our DFT code. Its free atoms were relaxed in r²SCAN in VASP, to a largest force of 0.03 eV/Å.", "threshold_in_r²SCAN": {"eV": 4.76, "between_eV": [4.717, 4.976], "found": "where the spare energy vanishes, by interpolation", "the_Br_leaves_just_above_it_as": "Br", "ratio_to_the_frozen_removal_energy": 1.31}, "the_kicked_atoms": {"about": "In r²SCAN, before the kick. Bonds are judged by distance, up to 1.25 times the covalent radii's sum, but none is counted between a compound's cations, and only one for an H on a non-metal. Bader's charges scatter by about 0.1 e between like atoms, and divide a bond between the host's own atoms unreliably.", "kicked_mass_Da": 79.9, "depth_of_the_Br_under_the_highest_atom_Å": 0.0, "bonds_to_the_rest_Å": {"Br–Si": [2.24]}, "Bader_charges_e": {"the_kicked_Br": -0.67, "mean_of_the_atoms_that_hold_it": {"Si": 0.53}}, "the_slab's_gap_on_these_k_points_eV": 0.63}, "frozen_removal_energy": {"about": "The energy to take the kicked atoms far away with every atom frozen, theirs and the slab's, as single points on the r²SCAN structure. The slab and the free atoms are each neutral, and each the lowest that a few starting spins led to. The other methods start from r²SCAN's electronic states, and only rVV10 has long-range dispersion. Nothing relaxes, so it's more than a desorption energy.", "eV": {"r²SCAN": 3.64, "r²SCAN+rVV10": 3.76, "PBEsol": 3.81, "RPBE": 3.29, "HSE06": 3.59}, "the_methods": "agree that it costs energy", "spread_eV": 0.52, "spread_%_of_r²SCAN's": 14.3, "moments_in_r²SCAN_μB": {"free Br": 1, "the slab that is left": 1.0}}, "trials_in_r²SCAN": [{"kick_eV": 4.717, "outcome": "Br comes clear, but would fall back", "after_fs": 173, "steps_calculated": 50, "highest_rise_Å": 3.09, "kinetic_energy_along_the_normal_eV": 0.4, "binding_that_remains_eV": 0.42, "spare_eV": -0.05, "gained_by_changes_of_spin_state_eV": 0.03, "drift_of_the_total_energy_%_of_the_kick": 0.7}, {"kick_eV": 4.976, "outcome": "Br leaves", "after_fs": 156, "steps_calculated": 44, "highest_rise_Å": 3.15, "kinetic_energy_along_the_normal_eV": 0.69, "binding_that_remains_eV": 0.41, "spare_eV": 0.24, "gained_by_changes_of_spin_state_eV": 0.03, "drift_of_the_total_energy_%_of_the_kick": 0.8}, {"kick_eV": 5.395, "outcome": "Br leaves", "after_fs": 136, "steps_calculated": 40, "highest_rise_Å": 3.18, "kinetic_energy_along_the_normal_eV": 1.16, "binding_that_remains_eV": 0.38, "spare_eV": 0.74, "gained_by_changes_of_spin_state_eV": 0.03, "drift_of_the_total_energy_%_of_the_kick": 0.8}], "the_slowest_flight_that_left": {"about": "In r²SCAN, after the kick of 4.976 eV. The rise, the kinetic energy and the pull are along the normal, for the centre of mass of the kicked atoms with any ligands that hung on them, less any that have broken away. Their moment is that within the PAW spheres, which hold only part of it.", "columns": ["fs", "rise_Å", "kinetic_energy_eV", "the_cell's_potential_energy_eV", "pull_back_eV_per_Å", "moment_μB"], "rows": [[16.0, 0.54, 4.13, 0.78, 2.26, 0.0], [34.28, 1.07, 2.94, 1.78, 2.16, 0.0], [52.32, 1.51, 2.05, 2.61, 1.85, 0.0], [80.14, 2.05, 1.21, 3.45, 1.2, 0.0], [111.94, 2.55, 0.88, 3.81, 0.47, 0.41], [147.71, 3.04, 0.71, 3.97, 0.24, 0.42]], "hardest_pull_eV_per_Å": 2.28, "at_a_rise_of_Å": 0.8, "as_Br_comes_clear": {"angle_from_the_normal_deg": 17, "kinetic_energy_of_its_sideways_motion_eV": 0.07, "kinetic_energy_of_the_slab_eV": 0.29, "largest_move_of_an_atom_of_the_slab_Å": 0.5}}, "least_energy_of_a_particle_that_could_give_the_kick": {"about": "By the kinematics of one elastic head-on collision, from the r²SCAN threshold. They hold only for one direct hit from behind the atom, as by an electron that has crossed a thin foil, and aren't thresholds for a plasma's ions.", "an_ion_eV": {"He": 26.2, "Ne": 7.4, "Ar": 5.36, "Kr": 4.77, "Xe": 5.06}, "an_electron_keV": 151.0}, "tests_of_the_method": {"The frozen removal energy in r²SCAN on a Γ-centred 3×3 mesh": {"eV": 3.64, "difference_eV": 0.0, "difference_%": 0.0}}, "structure": {"about": "In Å, with atoms counted from 0.", "cell": [[10.872, 0.0, 0.0], [0.0, 10.872, 0.0], [0.0, 0.0, 25.0]], "symbols": ["Si", "Si", "Si", "Si", "Si", "Si", "Si", "Si", "Si", "Si", "Si", "Si", "Si", "Si", "Si", "Si", "H", "H", "H", "H", "H", "H", "H", "H", "H", "H", "H", "H", "H", "H", "H", "H", "Si", "Si", "Si", "Si", "Si", "Si", "Si", "Si", "Si", "Si", "Si", "Si", "Si", "Si", "Si", "Si", "Si", "Si", "Si", "Si", "Si", "Si", "Si", "Si", "Si", "Si", "Si", "Si", "Si", "Si", "Si", "Si", "Si", "Si", "Si", "Si", "Si", "Si", "Si", "Si", "Br", "Br"], "positions": [[5.436, 5.436, 2.928], [8.154, 8.154, 2.928], [5.436, 0.0, 2.928], [8.154, 2.718, 2.928], [0.0, 5.436, 2.928], [2.718, 8.154, 2.928], [0.0, 0.0, 2.928], [2.718, 2.718, 2.928], [9.513, 6.795, 4.287], [1.359, 9.513, 4.287], [9.513, 1.359, 4.287], [1.359, 4.077, 4.287], [4.077, 6.795, 4.287], [6.795, 9.513, 4.287], [4.077, 1.359, 4.287], [6.795, 4.077, 4.287], [4.622, 4.638, 2.007], [6.25, 6.233, 2.007], [7.356, 7.339, 2.007], [8.951, 8.968, 2.007], [4.644, 10.056, 2.0], [6.227, 0.815, 2.0], [7.338, 1.927, 2.0], [8.969, 3.509, 2.0], [0.791, 6.251, 2.0], [10.08, 4.62, 2.0], [3.533, 8.945, 2.0], [1.903, 7.362, 2.0], [0.814, 0.798, 2.007], [10.057, 10.074, 2.007], [1.92, 1.904, 2.007], [3.515, 3.532, 2.007], [8.174, 5.416, 5.64], [0.036, 8.113, 5.645], [8.143, 0.01, 5.646], [10.827, 2.763, 5.643], [2.707, 5.446, 5.646], [5.392, 8.197, 5.638], [2.725, 10.865, 5.647], [5.477, 2.681, 5.645], [1.369, 6.77, 7.093], [4.058, 9.532, 7.094], [1.334, 1.384, 6.909], [4.097, 4.063, 6.917], [6.78, 6.809, 6.881], [9.527, 9.492, 6.917], [6.819, 1.349, 7.093], [9.499, 4.091, 7.108], [0.004, 5.435, 8.518], [2.702, 8.16, 8.49], [0.001, 0.0, 8.244], [2.718, 2.716, 8.244], [5.474, 5.424, 8.218], [8.165, 8.116, 8.218], [5.429, 10.888, 8.49], [8.155, 2.713, 8.517], [4.169, 6.74, 9.704], [6.849, 9.42, 9.705], [4.08, 1.505, 9.774], [6.671, 4.11, 9.753], [9.479, 6.918, 9.753], [1.213, 9.51, 9.773], [9.67, 1.365, 9.783], [1.353, 3.919, 9.783], [3.432, 4.674, 10.501], [5.986, 7.603, 10.928], [2.025, 0.694, 10.512], [5.035, 3.15, 11.202], [7.696, 5.894, 10.906], [10.439, 8.555, 11.201], [8.915, 10.157, 10.501], [0.451, 2.266, 11.238], [5.376, 8.213, 12.995], [8.245, 5.344, 13.005]], "held_atoms": [0, 1, 2, 3, 4, 5, 6, 7, 8, 9, 10, 11, 12, 13, 14, 15, 16, 17, 18, 19, 20, 21, 22, 23, 24, 25, 26, 27, 28, 29, 30, 31], "kicked_atoms": [73], "direction_of_the_kick": [0, 0, 1], "moves_of_over_0.2_Å_by_the_end_of_the_trial_at_4.976_eV": {"Si 44": [0.05, -0.05, 0.22], "Si 52": [0.04, -0.06, 0.23], "Si 53": [0.06, -0.04, 0.23], "Si 56": [0.09, 0.02, 0.18], "Si 59": [0.17, 0.03, 0.24], "Si 60": [-0.02, -0.18, 0.23], "Si 65": [0.03, -0.03, 0.31], "Si 67": [-0.09, 0.04, -0.25], "Si 68": [0.05, -0.05, 0.5], "Si 69": [-0.04, 0.09, -0.25], "Br 72": [-0.14, 0.16, 0.21], "Br 73": [-0.33, 0.33, 3.14]}}, "run_times": ["r²SCAN relaxation in VASP (74 atoms): 211 s on 32 vCPUs (Intel Xeon).", "single point in VASP (r²SCAN), 7 runs (73 to 74 atoms): 78 to 1,259 s each on 32 vCPUs (AMD EPYC, Intel Xeon).", "single points of a free atom or molecule in VASP, in several spin states (r²SCAN) (1 atoms): 54 s on 16 vCPUs (AMD EPYC).", "a leg of a r²SCAN trajectory in VASP, 3 runs (74 atoms): 1,997 to 2,852 s each on 32 vCPUs (AMD EPYC).", "single points in VASP (r²SCAN, r²SCAN+rVV10, PBEsol, RPBE), 2 runs (73 to 74 atoms): 151 to 265 s each on 32 vCPUs (AMD EPYC, Intel Xeon).", "single points of a free atom or molecule in VASP, in several spin states (r²SCAN, r²SCAN+rVV10, PBEsol, RPBE) (1 atoms): 83 s on 16 vCPUs (AMD EPYC).", "r²SCAN single point in VASP, with Bader's charges by critic2 (74 atoms): 139 s on 32 vCPUs (AMD EPYC).", "single points in VASP (r²SCAN, HSE06), 2 runs (73 to 74 atoms): 546 to 1,072 s each on 32 vCPUs (AMD EPYC, Intel Xeon).", "single points of a free atom or molecule in VASP, in several spin states (r²SCAN, HSE06) (1 atoms): 62 s on 16 vCPUs (Intel Xeon)."]}